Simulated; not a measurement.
{"step": "SiIOC(CH3)(CHC(CH3)(O))* → acac* + SiI*", "abbreviations": {"acac": "acetylacetonate, C5H7O2"}, "face": "CsCl-type RuSi(110)", "about": "Part of a network of reactions for the thermal atomic layer deposition of RuSi on itself. The slab was cut from the crystal at rev-vdW-DF2's lattice (a = 2.931 Å), and is 6.3 Å thick, with its lowest 50% of atoms held and Ru and Si outermost. In rev-vdW-DF2 it had the lowest surface energy of 8 endings of 5 low-index faces that aren't polar, each in its smallest cell, at chemical potentials midway between those of the film's equilibria with its two neighbouring solids. In rev-vdW-DF2's tests of this slab with Cl, CO and an adatom, a finer k-mesh than the energies' moved an energy of adsorption by up to 0.03 eV (1.5%), a wider cell (where the site was the same) by 0.02 eV (1.1%), and more held layers by 0.04 eV (2.2%), where the percentages are of those energies' mean size. The film is taken to be this form of the crystal, though it may grow in another, or be amorphous.", "method": "Plane-wave PAW DFT in our DFT code. rev-vdW-DF2 made the structures and vibrations, from starts that learned potentials proposed, and r²SCAN+rVV10, optB88-vdW and RPBE are single points on those structures. optB88-vdW is close kin to rev-vdW-DF2, so their agreement shows little, and RPBE has no dispersion, so it binds large fragments too weakly. A star marks what is adsorbed. Each fragment is alone in its cell on a clean face, where a film that grows is crowded and rough. Energies are electronic, with no zero-point energy unless they say so. The slab is Ru32Si32, with its lowest 32 atoms held, in a cell of 0.97 nm² by 22.5 Å, with a dipole correction. Its k-mesh is 2×2 shifted for structures and 3×3 for energies, which are extrapolated from a Gaussian smearing of 0.2 eV. Each energy had a search for lower electronic states. rev-vdW-DF2's also tested for a magnet, and the other methods have spin only where it found one. Wavenumbers are with the slab held still, so by the reduced mass the stretch of a bond to one of its atoms is too low, by up to about half where that atom is much the lighter. Reactants and products are each at their lowest found, and apart, from runs that aren't among those timed here. Atoms count as bonded within 1.22 times the sum of their covalent radii plus 0.1 Å, and hollows of different stacking aren't told apart.", "search": "The learned potential PET-MAD began 18 scans and 40 guesses with the bonds half made, and refined the lowest, which it also tried at 24 other places. Another learned potential climbed from 32 copies of the lowest tops. DFT tried 4 of the lowest paths, and a lower one may exist. Moves between sites and conformers are taken to be faster than the step. One calculator jumped between all these structures, which is the likely cause of any warning on its trajectory's energy.", "known_errors": ["Against 15 barriers of small molecules on Ru, Rh, Ir and NiAl, derived from measurements (three are those of functionals that match molecular beams, one of them RPBE), the mean absolute error was 0.41 eV (46% of the mean size) in rev-vdW-DF2, 0.50 (55%) in r²SCAN+rVV10, 0.35 (39%) in optB88-vdW and 0.16 (18%) in RPBE. On average rev-vdW-DF2 put the 7 from the gas 0.56 eV (77%) too low, the 5 splittings on the surface 0.29 eV (31%) too low and the 3 recombinations 0.28 eV (22%) too high. In rev-vdW-DF2, 29 differences between them of over 0.2 eV (0.87 on average) were 58% off, and 86% had the right sign. So rev-vdW-DF2 missed our pass mark (0.2 eV and 25%, with differences under 50% off and 85% right in sign). RPBE met it. Trends between faces are barely tested. No measured case had a halogen, a precursor or a large ligand, or was on Mo or a silicide.", "A random 162 steps were searched again on PET-MAD alone, about three times as hard and from another seed. In rev-vdW-DF2 its top was over 0.1 eV lower (about 14% of a typical barrier) in 24, and that much higher in 11. Only 10 of the lower ones were converged saddles that lead to the products, and those were at most 0.5 eV lower.", "As a test of the program alone, VASP made r²SCAN+rVV10 single points on the same structures for 1099 steps of smaller fragments without spin. Its barriers differed from our DFT code's by a mean 0.004 eV (0.6% of their mean size), and by at most 0.03."], "outcome": "The top is a saddle that was converged on DFT's forces, with a negative curvature along its mode. DFT relaxations from its two sides gave the structures before and after it. Those could stop at 0.05 eV/Å, so either may be a shelf and no true minimum.", "top_above_the_reactants_eV": {"rev-vdW-DF2": 0.54, "r²SCAN+rVV10": 0.74, "optB88-vdW": 0.55, "RPBE": 0.73, "range": "0.20 eV, 31% of their mean size (0.20 eV without RPBE)"}, "reaction_energy_eV": {"rev-vdW-DF2": 0.47, "r²SCAN+rVV10": 0.59, "optB88-vdW": 0.48, "RPBE": 0.28, "range": "0.31 eV, 68% of their mean size (0.12 eV without RPBE)", "signs": "agree"}, "rates": {"about": "By transition-state theory, at kT/h over the highest in free energy of the top and the two sides, with no tunnelling, diffusion or count of equivalent paths. Where two fragments meet, a constant is per site, and is to be multiplied by both coverages. The adsorbate's atoms vibrate harmonically on a rigid slab, with imaginary modes and those under 50 cm⁻¹ raised to that, which understates the entropy of what is loosely bound.", "°C": [200, 300, 400], "forward": {"rev-vdW-DF2_zero_point_change_to_the_top_eV": -0.02, "rev-vdW-DF2_prefactor_over_the_top_at_300_°C_per_s": "5.2e+11", "log10_rate_constant_per_s": {"rev-vdW-DF2": [6.1, 7.1, 7.8], "r²SCAN+rVV10": [3.9, 5.3, 6.2], "optB88-vdW": [6.0, 7.0, 7.7], "RPBE": [4.1, 5.4, 6.4], "range": [2.2, 1.8, 1.6], "range_without_RPBE": [2.2, 1.8, 1.6]}}, "backward": {"rev-vdW-DF2_zero_point_change_to_the_top_eV": -0.02, "rev-vdW-DF2_prefactor_over_the_top_at_300_°C_per_s": "8.0e+11", "log10_rate_constant_per_s": {"rev-vdW-DF2": [11.4, 11.5, 11.5], "r²SCAN+rVV10": [10.5, 10.8, 10.9], "optB88-vdW": [11.4, 11.5, 11.6], "RPBE": [7.3, 8.1, 8.7], "range": [4.1, 3.4, 2.9], "range_without_RPBE": [0.9, 0.7, 0.7]}}}, "in_rev-vdW-DF2": {"apart": {"SiIOC(CH3)(CHC(CH3)(O))*": "O to 1 Ru; C to 1 Ru; Si to 2 Ru and 1 Si", "acac*": "O to 1 Ru; C to 1 Ru (×2); O to 1 Si", "SiI*": "Si to 2 Ru and 2 Si"}, "along_the_path": {"before": {"eV_against_the_top_on_the_structures_mesh": -0.41, "parting_O14–Si15_Å": 1.78, "bonded": "O to 1 Si (×2); C to 1 Ru (×2); Si to 2 Ru and 1 Si"}, "top": {"eV_against_the_top_on_the_structures_mesh": 0.0, "parting_O14–Si15_Å": 2.83, "bonded": "O to 1 Si (×2); C to 1 Ru (×2); Si to 2 Ru and 2 Si"}, "after": {"eV_against_the_top_on_the_structures_mesh": 0.0, "parting_O14–Si15_Å": 2.97, "bonded": "O to 1 Si; C to 1 Ru (×2); O to 1 Ru and 1 Si; Si to 2 Ru and 2 Si"}}, "at_the_top": {"bonds_to_the_slab_Å": {"O6–Si(s)": [1.79], "C7–Ru(s)": [2.28], "C9–Ru(s)": [2.19], "O14–Si(s)": [1.81], "Si15–Ru(s)": [2.32, 2.32], "Si15–Si(s)": [2.64, 2.84]}, "own_bonds_Å": {"C1–C5": 1.49, "C5–O6": 1.33, "C5–C7": 1.4, "C7–C9": 1.49, "C9–C10": 1.51, "C9–O14": 1.39, "Si15–I16": 2.49}, "bader_charge_e": -1.05, "bader_charges_e": {"C1": 0.02, "C5": 0.59, "O6": -1.31, "C7": -0.11, "C9": 0.41, "C10": 0.03, "O14": -1.25, "Si15": 0.79, "I16": -0.44}, "work_function_eV": {"clean": 5.14, "with_it": 4.38}, "d_band_centre_of_the_bonded_atoms_when_clean_eV": -1.33, "largest_move_of_a_slab_atom_Å": 0.49, "wavenumbers_cm-1": "37i 17 30 95 102 128 144 156 173 194 227 241 252 284 286 309 414 447 454 469 559 564 620 783 844 904 944 990 992 1011 1118 1157 1190 1301 1344 1347 1398 1408 1421 1429 1470 2913 2927 2980 3007 3015 3041 3047", "structure_Å": "C1 0.00 0.00 3.23; H2 0.04 -0.43 4.24; H3 1.01 -0.10 2.80; H4 -0.28 1.06 3.30; C5 -0.99 -0.78 2.44; O6 -0.63 -2.03 2.14; C7 -2.29 -0.34 2.14; H8 -2.60 0.60 2.62; C9 -3.37 -1.36 1.99; C10 -3.59 -2.32 3.14; H11 -2.69 -2.92 3.34; H12 -4.43 -3.00 2.92; H13 -3.84 -1.74 4.05; O14 -4.56 -0.76 1.60; Si15 -6.37 1.42 1.70; I16 -6.53 1.69 4.17; Si(s) -1.04 -2.45 0.45; Ru(s) -1.90 0.16 -0.05; Ru(s) -3.44 -2.27 0.00; Si(s) -4.43 0.17 0.04; Si(s) -7.93 2.63 -0.06; Ru(s) -7.07 0.15 -0.11; Ru(s) -5.31 2.49 -0.06"}}, "run_times": ["a search for a fragment's poses with the learned potential PET-MAD (80 atoms): 597 s on 16 vCPUs (AMD EPYC).", "a search for a step's saddles with the learned potential PET-MAD (80 atoms): 1,318 s on 16 vCPUs (Intel Xeon).", "rev-vdW-DF2 search for a saddle and its ends in our DFT code, with the learned potential PET-MAD choosing the steps, 2 runs (80 atoms): 449 to 473 s each on 16 vCPUs (AMD EPYC, Intel Xeon).", "rev-vdW-DF2 relaxation of a slab in our DFT code (64 atoms): 22 s on 16 vCPUs (AMD EPYC).", "rev-vdW-DF2 single point on a slab in our DFT code, with a search for lower electronic states, 3 runs (64 to 80 atoms): 13 to 155 s each on 16 vCPUs (AMD EPYC).", "r²SCAN+rVV10 single point on a slab in our DFT code, with a search for lower electronic states, 2 runs (64 to 80 atoms): 57 to 121 s each on 16 vCPUs (AMD EPYC, Intel Xeon).", "optB88-vdW single point on a slab in our DFT code, with a search for lower electronic states, 2 runs (64 to 80 atoms): 25 to 120 s each on 16 vCPUs (AMD EPYC, Intel Xeon).", "RPBE single point on a slab in our DFT code, with a search for lower electronic states, 2 runs (64 to 80 atoms): 15 to 25 s each on 16 vCPUs (AMD EPYC).", "searches for saddles and their ends with a learned potential, and not DFT (80 atoms): 21 s on one shared H100.", "rev-vdW-DF2 force constants of an adsorbate by finite differences in our DFT code, 3 runs (80 atoms): 261 to 541 s each on 16 vCPUs (AMD EPYC, Intel Xeon)."]}